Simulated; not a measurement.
{"formula": "Rh2ZnGa", "space_group": "Fm-3m", "property": "orbital make-up of the electronic states", "method": {"name": "r²SCAN, with Löwdin's projections of the states", "program": "our DFT code", "known_error": "In our tests on 61 crystals, our DFT code and VASP agreed within 0.05 eV on a centre and 1 point on a share nine times in ten, but another choice of orbitals often changes a share by 10 to 60% of itself, and typically moves a centre by 0.1 eV, or by 0.3 for an early metal's d and 0.7 for a metal's p."}, "notes": ["Our DFT code projects the states on free atoms' orbitals, made orthogonal by Löwdin's method, and our own script averages over energy, so counts and shares are approximate.", "A shell's centre is the mean energy of the middle 80% of its filled states, over all its element's atoms, and its marks are the means around their 10% and 90% points. Its count includes its share of the bonds, so a formally empty shell has one too.", "In our tests against measurement (in arXiv:1505.05245 and arXiv:2007.11150), r²SCAN put the d states of Zn and Cd 1.6 to 3.2 eV too high.", "Energies are from the Fermi level, and states are counted down to −12 eV, or −17 for Zn 3d, Ga 4s and Ga 4p. A shell may have gaps between its marks, so its centre is a mean and needn't be a level. Weight in a distant band can pull a mark far out, and the centre too.", "Densities of states are of both spins, and are converged to about 5%, except beside narrow peaks and in dips. Those at the Fermi level are averaged over about 0.1 eV, so beside a steep edge they take in its tail.", "The rest of the states lies in shells that aren't named, such as most elements' outer s, or in no orbital, as between the atoms. Most metals' empty p shells aren't projected on, so their neighbours' counts and shares take in part of that weight."], "values": {"filled_shells": {"Rh 4d": {"electrons_per_atom": 8.5, "centre_eV": -2.39, "lower_mark_eV": -5.0, "upper_mark_eV": -0.9}, "Zn 3d": {"electrons_per_atom": 10.0, "centre_eV": -7.12, "lower_mark_eV": -7.4, "upper_mark_eV": -6.1}, "Ga 4s": {"electrons_per_atom": 1.2, "centre_eV": -7.38, "lower_mark_eV": -9.1, "upper_mark_eV": -3.4}, "Ga 4p": {"electrons_per_atom": 2.3, "centre_eV": -4.0, "lower_mark_eV": -7.0, "upper_mark_eV": -1.3}}, "states_at_the_fermi_level_per_eV_per_atom": 0.27, "mean_states_per_eV_per_atom_in_ranges_from_the_fermi_level": {"−1.5 to 0 eV": 0.96, "−0.3 to 0 eV": 0.3, "0 to 0.3 eV": 0.25, "0 to 1.5 eV": 0.28}, "shares_at_the_fermi_level_percent": {"Rh 4d": 75, "Ga 4p": 12, "Ga 4s": 2, "Zn 3d": 1, "the rest": 10}, "states_at_the_fermi_level_per_eV_per_atom_of_its_element": {"Rh 4d": 0.4, "Zn 3d": 0.013, "Ga 4s": 0.026, "Ga 4p": 0.13}}, "structure": {"cell": {"a": 5.975}, "sites": [["Rh", "8c", 0.25, 0.25, 0.25], ["Zn", "4a", 0, 0, 0], ["Ga", "4b", 0.5, 0.5, 0.5]], "relaxed_in": "r²SCAN", "starting_structure": "a calculated one from the Open Quantum Materials Database"}, "ground_state": {"method": "r²SCAN", "program": "our DFT code", "energy_above_hull_meV_per_atom": 0, "magnetic_order": "none"}, "notes_on_the_results": {"notes": ["Within 1.5 eV of the Fermi level the density of states, per eV and atom and averaged over about 0.1 eV, is highest (1.80) at −1.25 eV. It stays above half of that from −2.48 to −0.68 eV, which reaches beyond those 1.5 eV. Within 1.5 eV of the Fermi level it is lowest (0.14) at +0.55 eV."]}, "run_times": {"this_property": ["Our DFT code, r²SCAN single point with density of states (4 atoms, 10×10×10 k-mesh, 19×19×19 k-mesh for the density of states): 12 s on 4 vCPUs (AMD EPYC)."]}}